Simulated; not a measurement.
{"film": "amorphous InGaZnO₄ of low density (4.75 g/cm³)", "defect": "an oxygen vacancy", "method": "Plane-wave PAW DFT in VASP 6.6.1, with the potentials In_d, Ga_d_GW, Zn, O and H, at 450 eV, in a periodic amorphous cell of about 72 metal atoms, made self-consistent at the one k-point (¼, ¼, ¼). Each run begins with a rough one in PBEsol, which in a charged cell gives a BRMIX warning, as it starts from neutral atoms. Every run is a single point at a structure that r²SCAN relaxed in our DFT code, in a cell that a learned potential had quenched. A defect's structure is a minimum from a search about one site. It needn't be the lowest there, nor its charge the stable one. The cell has one defect for about 100 O, and a uniform background cancels any charge. Its O are matched to the perfect film's by the least movement, which also names any vacant site, and a distance from the defect is from the nearest of that site and its H. r²SCAN and LAK are meta-GGAs, and HSE06 is a screened hybrid. A shift is a core electron's binding energy, as XPS sees it, less its element's mean in the perfect cell. An initial-state shift has no hole, and is that of the depth of r²SCAN's 1s level, for the metals too. A shift with the hole comes from the cost in total energy of taking an electron from one atom's O 1s, In 3d, Ga 2p or Zn 2p shell and out of the cell, while the valence electrons relax, without spin, and the atoms and the other core electrons are held. That cost less the 1s level's depth is set against its mean over eight O, or two atoms of that metal, drawn at random from the perfect cell, and the difference is added to the initial-state shift. A defect's cell is aligned with the perfect one on the levels of the half of the atoms that lie furthest from the defect. The atoms described are any hydroxyl's O, the nearest metal to any H on metal and, where electrons are trapped, the nearby metal or pair of metals whose spheres gain most s electrons in r²SCAN. Beside an H, those must also match the metals that hold the electrons in our DFT code. If that leaves no O or no metal, the most changed one is added, which is that within 4 Å whose 1s level the defect moves most, up or down. In, Ga and Zn count as bonded to O within 2.65, 2.35 and 2.5 Å, and to H within 2.45, 2.2 and 2.25, and H to O within 1.3.", "film's_making": "The film is modelled by 8 cubic, periodic and stoichiometric cells of 168 atoms, with no surface and no hydrogen of their own. A learned potential cooled each from a melt, at 10 K/ps from 1,900 to 700 K, in a swollen box that it then released, which left it less dense, with wider voids. r²SCAN relaxed the cells to zero pressure, though a cube keeps a shear stress of about 1 GPa, and aged them: it put a vacancy (neutral, and +2) or a proton at each O, or a hydride beside each metal atom, relaxed, undid that and relaxed again, and kept any form that was over 0.04 eV lower with no O–O or metal–metal bond. A wider search can still find lower ones. A sputtered or ALD film isn't made so, and its structure may differ.", "known_errors": "An initial-state shift can have the wrong sign beside a defect: in our first 450 or so defects, r²SCAN's hole added 0.4 to 1.0 eV at a hydroxyl, and took 0.3 to 1.0 eV from a metal with trapped electrons, 0.2 ± 0.1 from a hydride's metal and 0.1 ± 0.2 from an O beside a vacancy. Beside a charged defect that was alone, with no free carriers, the shifts would be roughly 0.2 eV higher for each positive charge and lower for each negative one, which can be 100% of them, and that isn't added. The few drawn atoms leave the zero of the shifts with a hole unsure by about 0.04 eV, or 8% of a shift of 0.5 eV. In five defects' cells, a cutoff of 600 eV or four k-points moved r²SCAN's shifts by at most 0.01 eV, or 2% of their mean size. Between gases, such shifts were within about 5% of those of PySCF with all electrons, though each metal had only two or three gases. No larger cell was tried, and no second code has repeated a film.", "lab_check": "Against hydroxyls' measured O 1s shifts in eight crystalline hydroxides and oxyhydroxides, r²SCAN's were 14% (0.16 eV) off on average, mostly too small, which passes our bar of 25%. LAK's and HSE06's were 12% off. In amorphous InGaZnO₄, ZnGa₂O₄ and ZnAl₂O₄, seven separations of O 1s from a metal's line, less the same in that metal's own oxide, were 92% (0.23 eV) off in r²SCAN, which misses that bar, though the sources themselves scatter by 0.1 to 0.3 eV. The shifts of metal–metal bonds in GaSe and InSe had the right sign and were 33% too small, but are too few for a test. No shift at a vacancy or a hydride was checked.", "series": "XPS shifts: oxygen vacancies in amorphous InGaZnO₄ of low density (4.75 g/cm³)", "cell": {"name": "cell 7, site 130", "atoms_with_no_defect": "In24 Ga24 Zn24 O96", "side_Å": 13.74, "film's_density_g/cm³": 4.75}, "charge": "+2", "metals_about_the_vacant_site_in_the_perfect_film": "In2Ga", "atoms_within_4_Å_of_the_defect_or_described_below,_by_their_numbers_in_this_cell,_xyz_in_Å": "the vacant site: 0.00 0.00 0.00; Ga 39: -0.62 -1.07 1.62; O 87: -1.79 0.31 1.06; O 120: 1.18 -1.39 1.08; In 20: 0.08 -0.56 -2.34; O 112: 0.60 1.39 -2.14; Zn 61: 2.05 0.14 1.90; Ga 45: -1.18 1.96 1.65; In 18: 1.19 2.52 -0.53; O 129: 2.58 1.34 0.52; O 140: 0.41 1.62 2.55; O 107: -1.76 -1.49 -2.24; O 158: -0.75 3.15 0.30; O 85: -1.43 -2.66 1.40; O 139: 1.01 -2.42 -2.17; O 119: -0.45 -1.03 3.45; Ga 34: -3.70 0.24 0.63; Ga 37: 1.88 -3.12 1.40", "about_this_form": ["The film doesn't go back once this defect is undone, so its changes include a lasting rearrangement."], "atoms": [{"line": "O 1s of atom 120", "is": "the most changed O within 4 Å", "neighbours_(and_how_many_O_each_metal_has)": "Ga at 1.89 Å (4 O), Ga at 1.91 Å (4 O), Zn at 1.95 Å (4 O)", "from_the_defect_Å": 2.12, "in_the_perfect_film": "Ga at 1.77 Å (4 O), Zn at 1.94 Å (4 O), Zn at 1.96 Å (3 O)", "moved_from_there_Å": 1.67, "initial-state_shift_in_r²SCAN_eV": 0.49, "of_which_the_change_from_the_perfect_film_eV": 1.33, "shift_with_the_hole_eV": {"r²SCAN": 0.52, "LAK": 0.52, "HSE06": 0.55}}, {"line": "Ga 2p of atom 37", "is": "the most changed metal within 4 Å", "neighbours": "O at 1.83, 1.86, 1.89 and 1.91 Å; nearest metal In at 3.10 Å", "from_the_defect_Å": 3.9, "in_the_perfect_film": "O at 1.77, 1.82, 1.85 and 1.88 Å; nearest metal In at 3.03 Å", "moved_from_there_Å": 0.57, "initial-state_shift_in_r²SCAN_eV": 0.21, "of_which_the_change_from_the_perfect_film_eV": 0.91, "shift_with_the_hole_eV": {"r²SCAN": 0.21, "LAK": 0.23, "HSE06": 0.22}}], "other_atoms_within_4_Å": {"columns": "the atom (and its neighbours), its distance from the defect in Å, its initial-state shift in r²SCAN, and the change in that from the perfect film, in eV", "rows": ["Ga 39 (4 O) 2.04 0.12 0.15", "O 87 (Ga3) 2.10 1.05 0.30", "In 20 (4 O, was 5 O) 2.40 0.20 0.52", "O 112 (In3) 2.62 0.48 0.69", "Zn 61 (4 O) 2.80 0.18 0.82", "Ga 45 (4 O) 2.82 0.60 0.21", "In 18 (5 O) 2.84 0.38 0.59", "O 129 (In2Zn) 2.96 0.13 0.70", "O 140 (InGaZn2, was InGaZn) 3.05 0.80 0.58", "O 107 (In2Ga) 3.21 0.02 0.32", "O 158 (In2GaZn) 3.25 0.57 0.28", "O 85 (InGaZn) 3.33 -0.30 -0.48", "O 139 (In2Ga) 3.41 -0.20 0.28", "O 119 (In2Ga, was InGaZn) 3.63 -0.40 -0.42", "Ga 34 (4 O) 3.76 0.37 0.23"]}, "initial-state_shifts_in_r²SCAN_of_the_cell's_95_O": {"mean_change_from_the_perfect_film_of_the_10_within_4_Å_eV": 0.36, "greatest_eV": {"here": 1.05, "at_the_same_sites_in_the_perfect_film": 0.76}, "number_over_+0.8_eV": {"here": 1, "at_the_same_sites_in_the_perfect_film": 0}}, "rough_addition_to_the_shifts_beside_the_defect_if_it_were_alone,_with_no_background_or_free_carriers,_as_a_point_charge_in_the_film's_calculated_static_permittivity_eV": 0.61, "mean_seconds_for_one_hole_on_16_vCPUs,_with_the_last_two_starting_from_r²SCAN's_orbitals": {"the start in PBEsol": 278, "r²SCAN": 431, "LAK": 553, "HSE06": 2530}, "run_times": ["r²SCAN ground state, with core levels and field gradients, in VASP, 2 runs (167 to 168 atoms): 715 to 931 s each on 16 vCPUs (AMD EPYC).", "single points with a core hole in r²SCAN, then LAK, then HSE06, in VASP, 2 runs (167 atoms): 3,465 to 4,123 s each on 16 vCPUs (AMD EPYC, Intel Xeon).", "LAK ground state, with core levels and field gradients, in VASP (167 atoms): 1,059 s on 16 vCPUs (Intel Xeon).", "HSE06 ground state, with core levels and field gradients, in VASP (167 atoms): 2,628 s on 16 vCPUs (AMD EPYC)."]}